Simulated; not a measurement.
{"formula": "HfTi2Nb3", "space_group": "P-1", "property": "Bader charges", "method": {"name": "r²SCAN, with Bader's analysis of the density", "program": "our DFT code", "known_error": "In our tests on over 100 crystals, our DFT code's and VASP's mean charges of an element differed by 0.01 e in the median, and by about 0.3 e at most, in perchlorates, where our DFT code's match a calculation with all the electrons."}, "notes": ["Sites are numbered by element in the order of the structure's list, and are given only where an element's atoms differ by 0.05 e or more.", "A Bader charge is not an oxidation state: in a salt it's usually smaller, and in an alloy it also counts how the atoms share the space.", "Our own script averages the atoms' charges, and gives any maximum of the density on a bond between two like atoms of a non-metal or metalloid to those atoms.", "Electrons between the atoms, as in an electride, count as an atom's unless the density has a maximum there.", "The values leave out spin–orbit coupling."], "structure": {"cell": {"a": 5.448, "b": 5.84, "c": 7.386, "alpha": 104.8, "beta": 95.7, "gamma": 100.18}, "sites": [["Hf", "2i", 0.0907, 0.1177, 0.336], ["Ti", "2i", 0.2551, 0.8527, 0.9793], ["Ti", "2i", 0.443, 0.1309, 0.6801], ["Nb", "2i", 0.0682, 0.6104, 0.3102], ["Nb", "2i", 0.261, 0.3692, 0.0057], ["Nb", "2i", 0.4009, 0.6132, 0.6493]], "relaxed_in": "r²SCAN", "starting_structure": "a calculated one from the Alexandria database"}, "values": {"mean_charges_e": {"Hf": 0.43, "Ti": 0.69, "Nb": -0.61}, "charges_of_unlike_sites_e": {"Nb1": -0.65, "Nb2": -0.58, "Nb3": -0.59}, "mean_basin_volumes_Å3": {"Hf": 18.9, "Ti": 13.6, "Nb": 21.4}}, "ground_state": {"method": "r²SCAN", "program": "our DFT code", "energy_above_hull_meV_per_atom": 64, "magnetic_order": "none"}, "run_times": {"this_property": ["Our DFT code, r²SCAN single point with Bader charges (12 atoms, 448 k-points): 43 s on 16 vCPUs (AMD EPYC)."]}}